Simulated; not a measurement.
{"formula": "WAlGe", "space_group": "F222", "property": "relaxed structure and formation energy", "method": {"name": "r²SCAN", "program": "our DFT code", "known_error": "On alloys and other crystals with few anions or none in our tests, it missed measured formation enthalpies by 0.05 eV per atom and volumes by 1.5% on average. Its competing phases and elements may have used any of our builds. Put on one zero, their energies agreed within 0.13 meV per atom in nine of ten, but about one magnetic run in fifty ended in another state."}, "notes": ["A learned potential took the relaxation's first steps, and DFT finished it. No distortion of lower symmetry was looked for, except any that an order of spins or orbitals brings, so the crystal may be unstable against one.", "The values with spin–orbit coupling rest on a further run, with no atom moved. All the others leave it out. In our tests on six compounds, our DFT code and VASP differed by 0.01 eV per atom on average in the coupling's effect on the formation energy.", "The hull is built from a list of measured and predicted phases of these elements, in the same method. Most of those were relaxed by a learned potential and then loosely by DFT, which in a few left the potential's cell as it was.", "In our tests the cohesive energies of 22 transition metals missed by 0.4 eV per atom on average, and a compound carries its elements' errors in proportion.", "The states at the Fermi level are averaged over about 0.1 eV.", "A label such as W1 counts that element's sites, in the structure's order.", "The formation energy is relative to bcc W, fcc Al and diamond Ge."], "values": {"formation_energy_eV_per_atom": -0.039, "energy_above_hull_meV_per_atom": 57, "cohesive_energy_eV_per_atom": 5.18, "band_gap_eV": 0.0, "states_at_fermi_level_per_eV_per_atom": 0.42, "unenhanced_sommerfeld_coefficient_mJ_per_K2_per_mol_of_atoms": 1.0, "density_g_per_cm3": 10.48, "volume_Å3_per_atom": 14.98, "magnetic_order": "none", "formation_energy_with_spin_orbit_eV_per_atom": -0.021, "band_gap_with_spin_orbit_eV": 0.0, "states_at_fermi_level_with_spin_orbit_per_eV_per_atom": 0.43, "dimensions_of_bonding": 3, "is_polar": false, "nearest_neighbours_Å": {"Al–Ge": 2.59, "W–Al": 2.62, "W–Ge": 2.63}, "neighbours": {"W1": "4 Ge at 2.63 Å, 6 Al (4 at 2.78 and 2 at 2.85 Å) and 4 W at 3.28 Å", "W2": "4 Al at 2.62 Å, 6 Ge (4 at 2.77 and 2 at 2.86 Å) and 4 W at 3.28 Å", "Al": "2 Ge at 2.59 Å, 5 W (2 at 2.62, 2 at 2.78 and 1 at 2.85 Å) and 3 Al (1 at 2.74 and 2 at 2.83 Å)", "Ge": "2 Al at 2.59 Å, 5 W (2 at 2.63, 2 at 2.77 and 1 at 2.86 Å) and 3 Ge (1 at 2.71 and 2 at 2.85 Å)"}, "lowest_mixture_of_other_formulas": [{"formula": "W3Al8", "space_group": "C2/m", "share_of_atoms": 0.349, "formation_energy_eV_per_atom": -0.2, "structure_is_by_analogy": true}, {"formula": "Ge", "share_of_atoms": 0.333}, {"formula": "W3Al", "space_group": "Pm-3n", "share_of_atoms": 0.318, "formation_energy_eV_per_atom": -0.082, "structure_is_by_analogy": true}], "energy_above_that_mixture_meV_per_atom": 57}, "structure": {"cell": {"a": 4.829, "b": 8.436, "c": 8.824}, "sites": [["W", "4a", 0, 0, 0], ["W", "4c", 0.25, 0.25, 0.25], ["Al", "8f", 0, 0.3373, 0], ["Ge", "8i", 0.25, 0.5893, 0.25]], "relaxed_in": "r²SCAN", "before_relaxation": {"source": "a calculated one from the Alexandria database", "space_group": "F222", "cell": {"a": 4.866, "b": 8.489, "c": 8.895}, "sites": [["W", "4a", 0, 0, 0], ["W", "4c", 0.25, 0.25, 0.25], ["Al", "8f", 0, 0.3372, 0], ["Ge", "8i", 0.25, 0.589, 0.25]]}}, "notes_on_the_results": {"notes": ["Another structure of this formula, one built by analogy with a form of MoAlGe, in space group P3_212, lies 37 meV per atom below the crystal. That structure has a formation energy of −0.076 eV per atom and 14.9 Å³ per atom, and is listed with 9 atoms in its primitive cell. On its own mesh of k-points, that structure's gap is zero in r²SCAN.", "No lower state came from starting with parallel or opposed spins."]}, "run_times": {"relaxation_and_ground_state": ["The learned potential PET-MAD, first guess at the structure, which DFT may not use (6 atoms): 12 s on 4 vCPUs (AMD EPYC).", "Our DFT code, r²SCAN single point, 7 runs (6 atoms): from 6 s (360 k-points, light settings) to 13 s (10×10×10 k-mesh) on 4 vCPUs (AMD EPYC), summing to 73 s.", "Our DFT code, r²SCAN single point, 4 runs (12 atoms, 180 k-points, spin-polarised, light settings): 10 to 12 s each on 16 vCPUs (AMD EPYC), summing to 46 s.", "Our DFT code, r²SCAN relaxation (6 atoms, 8×8×8 k-mesh, 6 steps): 8 s on 16 vCPUs (AMD EPYC).", "Our DFT code, r²SCAN single point with band energies (6 atoms, 8×8×8 k-mesh, bands at 428 k-points): 9 s on 16 vCPUs (AMD EPYC).", "Our DFT code, r²SCAN single point with density of states (6 atoms, 6×6×6 k-mesh, 12×12×12 k-mesh for the density of states): 15 s on 4 vCPUs (AMD EPYC).", "Our DFT code, r²SCAN+SOC single point with density of states (6 atoms, 6×6×6 k-mesh, 12×12×12 k-mesh for the density of states): 16 s on 16 vCPUs (AMD EPYC).", "Together these used 28 vCPU-minutes."]}}